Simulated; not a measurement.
{"series": "Al(CH3CH(CH2)CH3)3Cl* + NiCl* → Al(CH3CH(CH2)CH3)2Cl* + Ni(CH3CH(CH2)CH3)Cl* (CH3CH(CH2)CH3 is isobutyl, C4H9), on the clean faces of conductors", "what_changes": "the face", "about": "These values are gathered from the members' own records, and the series may have further members that aren't given here. A pair of members is compared in the methods that have both. The methods disagree on it if two put it in opposite orders, each by more than any stated margin, and it's otherwise too close to tell if one is within that margin. Signs are counted likewise. A percentage is null where the mean size is within the margin. Agreement between methods doesn't show that they're right.", "quantities": [{"quantity": "the reaction's energy, in eV", "methods_and_checks": ["Plane-wave PAW DFT. rev-vdW-DF2 made the structures and vibrations, from starts that learned potentials proposed, and r²SCAN+rVV10, optB88-vdW and RPBE are single points on those structures. optB88-vdW is close kin to rev-vdW-DF2, so their agreement shows little, and RPBE has no dispersion, so it binds large fragments too weakly. A star marks what is adsorbed. Each fragment is alone in its cell on a clean face, where a film that grows is crowded and rough. Energies are electronic, with no zero-point energy unless they say so. Against 9 binding energies of H, O and small molecules on Ru, Rh and Ir, derived from measurements, the mean absolute error was 0.33 eV (29% of the mean size) in rev-vdW-DF2, 0.49 (43%) in r²SCAN+rVV10, 0.33 (29%) in optB88-vdW and 0.29 (25%) in RPBE. In rev-vdW-DF2, all of them were too strong. RPBE's error is mostly that of NH₃ and two alkanes, which it binds too weakly or not at all. In rev-vdW-DF2, 7 differences between them of over 0.2 eV (0.61 on average) were 25% off, and 100% had the right sign. So rev-vdW-DF2 missed our pass mark (0.2 eV and 25%, with differences under 50% off and 85% right in sign). Trends between faces are barely tested. No measured case had a halogen, a precursor or a large ligand, or was on Mo or a compound. In all 26 whole reactions that were checked against tabulated enthalpies (of metal halides, carbonyls and RuO₄), all four methods put the way from the gaseous precursor to the film too far uphill, by a mean 1.6 to 1.9 eV a molecule (47% to 57% of the mean size). Their spread doesn't show this error, and how it's shared among the steps is unknown."], "members": [{"member": "NiAl(100)", "rev-vdW-DF2": -0.87, "r²SCAN+rVV10": -0.96, "optB88-vdW": -0.8, "RPBE": -0.63}, {"member": "NiAl(110)", "rev-vdW-DF2": -1.03, "r²SCAN+rVV10": -1.21, "optB88-vdW": -0.87, "RPBE": -0.95}, {"member": "Ni₂Al₃(10-11)", "rev-vdW-DF2": -0.53, "r²SCAN+rVV10": -0.6, "optB88-vdW": -0.48, "RPBE": -0.21}], "agreement": {"margin": 0.05, "all methods but RPBE": {"on_each_member's_sign": {"agree": 3, "disagree": 0}, "on_each_pair's_order": {"agree": 3, "disagree": 0}}, "all methods": {"on_each_member's_sign": {"agree": 3, "disagree": 0}, "on_each_pair's_order": {"agree": 3, "disagree": 0}}, "r²SCAN+rVV10 against rev-vdW-DF2": {"on_each_member's_sign": {"agree": 3, "disagree": 0}, "on_each_pair's_order": {"agree": 3, "disagree": 0}, "mean_difference": -0.113, "mean_absolute_difference_as_percent_of_the_mean_size": 14.0, "mean_absolute_difference_in_changes_between_members_as_percent_of_their_mean_size": 22.0}, "optB88-vdW against rev-vdW-DF2": {"on_each_member's_sign": {"agree": 3, "disagree": 0}, "on_each_pair's_order": {"agree": 3, "disagree": 0}, "mean_difference": 0.0933, "mean_absolute_difference_as_percent_of_the_mean_size": 11.5, "mean_absolute_difference_in_changes_between_members_as_percent_of_their_mean_size": 22.0}, "RPBE against rev-vdW-DF2": {"on_each_member's_sign": {"agree": 3, "disagree": 0}, "on_each_pair's_order": {"agree": 3, "disagree": 0}, "mean_difference": 0.213, "mean_absolute_difference_as_percent_of_the_mean_size": 26.3, "mean_absolute_difference_in_changes_between_members_as_percent_of_their_mean_size": 48.0}}}, {"quantity": "the barrier, as the rise from the reactants to the highest of them, the top and the products, in eV", "methods_and_checks": ["Plane-wave PAW DFT. rev-vdW-DF2 made the structures and vibrations, from starts that learned potentials proposed, and r²SCAN+rVV10, optB88-vdW and RPBE are single points on those structures. optB88-vdW is close kin to rev-vdW-DF2, so their agreement shows little, and RPBE has no dispersion, so it binds large fragments too weakly. A star marks what is adsorbed. Each fragment is alone in its cell on a clean face, where a film that grows is crowded and rough. Energies are electronic, with no zero-point energy unless they say so. Against 15 barriers of small molecules on Ru, Rh, Ir and NiAl, derived from measurements (three are those of functionals that match molecular beams, one of them RPBE), the mean absolute error was 0.41 eV (46% of the mean size) in rev-vdW-DF2, 0.50 (55%) in r²SCAN+rVV10, 0.35 (39%) in optB88-vdW and 0.16 (18%) in RPBE. On average rev-vdW-DF2 put the 7 from the gas 0.56 eV (77%) too low, the 5 splittings on the surface 0.29 eV (31%) too low and the 3 recombinations 0.28 eV (22%) too high. In rev-vdW-DF2, 29 differences between them of over 0.2 eV (0.87 on average) were 58% off, and 86% had the right sign. So rev-vdW-DF2 missed our pass mark (0.2 eV and 25%, with differences under 50% off and 85% right in sign). RPBE met it. Trends between faces are barely tested. No measured case had a halogen, a precursor or a large ligand, or was on Mo or a silicide. In all 26 whole reactions that were checked against tabulated enthalpies (of metal halides, carbonyls and RuO₄), all four methods put the way from the gaseous precursor to the film too far uphill, by a mean 1.6 to 1.9 eV a molecule (47% to 57% of the mean size). Their spread doesn't show this error, and how it's shared among the steps is unknown."], "members": [{"member": "NiAl(100)", "rev-vdW-DF2": 0.74, "r²SCAN+rVV10": 0.66, "optB88-vdW": 0.79, "RPBE": 0.77}, {"member": "NiAl(110)", "note": "On the lowest proposed path DFT couldn't converge this step's saddle, so the barrier is only an estimate, which may be too high or too low.", "rev-vdW-DF2": 0.26, "r²SCAN+rVV10": 0.22, "optB88-vdW": 0.28, "RPBE": 0.02}, {"member": "Ni₂Al₃(10-11)", "note": "The saddle's mode hardly changes the reacting Al–C or C–Ni distance, so it's mainly another motion, such as a turn, a slide or an approach to the slab. ", "rev-vdW-DF2": 0.7, "r²SCAN+rVV10": 0.72, "optB88-vdW": 0.71, "RPBE": 0.8}], "agreement": {"margin": 0.05, "all methods but RPBE": {"on_each_member's_sign": {"agree": 3, "disagree": 0}, "on_each_pair's_order": {"agree": 2, "disagree": 1}}, "all methods": {"on_each_member's_sign": {"agree": 2, "disagree": 0, "too_close_to_tell": 1}, "on_each_pair's_order": {"agree": 2, "disagree": 1}}, "r²SCAN+rVV10 against rev-vdW-DF2": {"on_each_member's_sign": {"agree": 3, "disagree": 0}, "on_each_pair's_order": {"agree": 2, "disagree": 0, "too_close_to_tell": 1}, "mean_difference": -0.0333, "mean_absolute_difference_as_percent_of_the_mean_size": 8.2, "mean_absolute_difference_in_changes_between_members_as_percent_of_their_mean_size": 20.8}, "optB88-vdW against rev-vdW-DF2": {"on_each_member's_sign": {"agree": 3, "disagree": 0}, "on_each_pair's_order": {"agree": 2, "disagree": 0, "too_close_to_tell": 1}, "mean_difference": 0.0267, "mean_absolute_difference_as_percent_of_the_mean_size": 4.7, "mean_absolute_difference_in_changes_between_members_as_percent_of_their_mean_size": 8.3}, "RPBE against rev-vdW-DF2": {"on_each_member's_sign": {"agree": 2, "disagree": 0, "too_close_to_tell": 1}, "on_each_pair's_order": {"agree": 2, "disagree": 0, "too_close_to_tell": 1}, "mean_difference": -0.0367, "mean_absolute_difference_as_percent_of_the_mean_size": 21.8, "mean_absolute_difference_in_changes_between_members_as_percent_of_their_mean_size": 70.8}}}]}